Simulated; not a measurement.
{"formula": "CmSCl", "space_group": "P2_1/c", "property": "relaxed structure and formation energy", "method": {"name": "r²SCAN+rVV10", "program": "dft", "known_error": "On compounds of Pa to Cm in our tests, with or without rVV10, it missed over 50 measured formation enthalpies by 0.07 to 0.08 eV per atom and 147 volumes by 2.2% on average."}, "notes": ["DFT took every step of the relaxation. No distortion of lower symmetry was looked for, except any that an order of spins or orbitals brings, so the crystal may be unstable against one.", "The values with spin–orbit coupling rest on a further run, with no atom moved and the spins started along c. All the others leave it out. With Pa to Cm we haven't tested the coupling's effect on the formation energy against measurement, and it can differ much between functionals and between programs.", "The hull is built from a list of measured and predicted phases of these elements, in the same method. Most of those were relaxed by a learned potential and then loosely by DFT, which in a few left the potential's cell as it was.", "In our tests the cohesive energies of Th to Cm missed by up to 1 eV per atom.", "The density takes Cm's mass number as 247.", "Nearly all the compounds of Cm from which the hull is built are copies of like elements' compounds, so a missing competing phase is likelier than usual.", "Curium has no stable isotope, so this crystal is radioactive.", "The gap in r²SCAN+rVV10 is typically 20 to 30% too narrow, by our tests.", "With spin–orbit coupling a gap in r²SCAN+rVV10 is usually too narrow, so it needn't be nearer the real one than the gap without.", "r²SCAN+rVV10 can choose the wrong magnetic order, or give one to a crystal that really has none."], "structure": {"cell": {"a": 6.728, "b": 6.82, "c": 6.863, "beta": 100.38}, "sites": [["Cm", "4e", 0.1899, 0.0432, 0.292], ["S", "4e", 0.063, 0.742, 0.511], ["Cl", "4e", 0.4307, 0.1494, 0.6771]], "relaxed_in": "r²SCAN+rVV10", "before_relaxation": {"source": "a guess, made by putting other elements into another crystal's structure, with its cell estimated from like compounds, by learned potentials and a fit to DFT's volumes", "space_group": "P2_1/c", "cell": {"a": 6.802, "b": 6.824, "c": 6.958, "beta": 100.74}, "sites": [["Cm", "4e", 0.1899, 0.0414, 0.2932], ["S", "4e", 0.058, 0.7431, 0.5117], ["Cl", "4e", 0.4379, 0.1669, 0.6596]]}}, "values": {"formation_energy_eV_per_atom": -2.436, "energy_above_hull_meV_per_atom": 7, "cohesive_energy_eV_per_atom": 5.28, "band_gap_eV": 2.78, "gap_is_direct": true, "least_direct_gap_eV": 2.78, "density_g_per_cm3": 6.74, "volume_Å3_per_atom": 25.82, "magnetic_order": "antiferromagnetic", "kind_of_order_is_decided_in_this_method": true, "net_moment_μB_per_formula_unit": 0.0, "formation_energy_with_spin_orbit_eV_per_atom": -2.408, "band_gap_with_spin_orbit_eV": 2.64, "dimensions_of_bonding": 3, "is_polar": false, "nearest_neighbours_Å": {"Cm–S": 2.76, "Cm–Cl": 2.84}, "neighbours": {"Cm": "4 S (1 at 2.76, 2 at 2.77 and 1 at 2.79 Å) and 3 Cl (1 at 2.84, 1 at 2.85 and 1 at 2.93 Å)", "S": "4 Cm (1 at 2.76, 2 at 2.77 and 1 at 2.79 Å)", "Cl": "3 Cm (1 at 2.84, 1 at 2.85 and 1 at 2.93 Å)"}, "lowest_mixture_of_other_formulas": [{"formula": "Cm3S2Cl5", "space_group": "Pnma", "share_of_atoms": 0.667, "formation_energy_eV_per_atom": -2.518, "structure_is_by_analogy": true}, {"formula": "Cm2S3", "space_group": "Pnma", "share_of_atoms": 0.333, "formation_energy_eV_per_atom": -2.291, "structure_is_by_analogy": true}], "energy_above_that_mixture_meV_per_atom": 7}, "notes_on_the_results": {"notes": ["Through its 4 S and 3 Cl, Cm shares edges with 7 Cm, and corners with 4 Cm.", "The formation energy is relative to antiferromagnetic distorted double hcp Cm, orthorhombic S₈ and Cl₂ molecules.", "Another structure of this formula, one built by analogy with a form of CeSCl, in space group Pbca, lies 8 meV per atom above the crystal.", "The relaxed crystal is itself among the listed phases, one built by analogy with a form of DySCl.", "The band gap is direct, at the zone-boundary point k = (0, 0.5, 0). Here k is in the reciprocal axes of the conventional cell."]}, "run_times": {"relaxation_and_ground_state": ["r²SCAN+rVV10 single point, 7 runs (12 atoms, spin-polarised): from 46 s (3×3×3 k-mesh, light settings) to 2.1 min (36 k-points) on 4 vCPUs (Intel Xeon), summing to 7.3 min.", "r²SCAN+rVV10 single point, 12 runs (spin-polarised): from 9 s (12 atoms, 3×3×3 k-mesh, light settings) to 79 s (12 atoms, 126 k-points) on 16 vCPUs, summing to 6.3 min.", "r²SCAN+rVV10 relaxation (12 atoms, 36 k-points, spin-polarised, 11 steps): 2.4 min on 16 vCPUs (Intel Xeon).", "r²SCAN+rVV10 single point with band energies, 3 runs (12 atoms, spin-polarised): from 34 s (3×3×3 k-mesh, bands at 10 k-points) to 1.9 min (126 k-points, bands at 11 k-points) on 16 vCPUs, summing to 3.5 min.", "r²SCAN+rVV10+SOC single point with band energies, 2 runs (12 atoms, 3×3×3 k-mesh): 79 s (bands at 10 k-points) and 8.6 min (with a search for the band edges over many further k-points) on 16 vCPUs (AMD EPYC).", "Together these used 6.4 vCPU-hours."]}}